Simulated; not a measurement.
{"formula": "ScNb3Ru4", "space_group": "Pmmm", "property": "relaxed structure and formation energy", "method": {"name": "r²SCAN", "program": "dft", "known_error": "On alloys and other crystals with few anions or none in our tests, it missed measured formation enthalpies by 0.05 eV per atom and volumes by 1.5% on average. Its competing phases and elements may have used any of our builds. Put on one zero, their energies agreed within 0.13 meV per atom in nine of ten, but about one magnetic run in fifty ended in another state."}, "notes": ["A learned potential took the relaxation's first steps, and DFT finished it. No distortion of lower symmetry was looked for, except any that an order of spins or orbitals brings, so the crystal may be unstable against one.", "The hull is built from a list of measured and predicted phases of these elements, in the same method. Most of those were relaxed by a learned potential and then loosely by DFT, which in a few left the potential's cell as it was.", "In our tests the cohesive energies of 22 transition metals missed by 0.4 eV per atom on average, and a compound carries its elements' errors in proportion.", "The states at the Fermi level are averaged over about 0.1 eV.", "A label such as Nb1 counts that element's sites, in the structure's order.", "The formation energy is relative to hcp Sc (ferromagnetic in r²SCAN, unlike the real metal; the moments lower that metal by about 40 meV per Sc atom), bcc Nb and hcp Ru.", "Our list of phases has no other structure of this formula, so none was compared."], "caution": "Some of these results are doubtful; see the notes after them.", "structure": {"cell": {"a": 3.154, "b": 4.495, "c": 8.952}, "sites": [["Sc", "1a", 0, 0, 0], ["Nb", "1c", 0, 0, 0.5], ["Nb", "2r", 0, 0.5, 0.2496], ["Ru", "1f", 0.5, 0.5, 0], ["Ru", "1h", 0.5, 0.5, 0.5], ["Ru", "2s", 0.5, 0, 0.2551]], "relaxed_in": "r²SCAN", "before_relaxation": {"source": "a calculated one from the Alexandria database", "space_group": "Pmmm", "cell": {"a": 3.122, "b": 4.56, "c": 9.081}, "sites": [["Sc", "1a", 0, 0, 0], ["Nb", "1c", 0, 0, 0.5], ["Nb", "2r", 0, 0.5, 0.2486], ["Ru", "1f", 0.5, 0.5, 0], ["Ru", "1h", 0.5, 0.5, 0.5], ["Ru", "2s", 0.5, 0, 0.2542]]}}, "values": {"formation_energy_eV_per_atom": -0.401, "energy_above_hull_meV_per_atom": 52, "cohesive_energy_eV_per_atom": 6.46, "band_gap_eV": 0.0, "states_at_fermi_level_per_eV_per_atom": 0.84, "unenhanced_sommerfeld_coefficient_mJ_per_K2_per_mol_of_atoms": 1.97, "density_g_per_cm3": 9.53, "volume_Å3_per_atom": 15.86, "magnetic_order": "ferromagnetic", "kind_of_order_is_decided_in_this_method": false, "net_moment_μB_per_formula_unit": 0.51, "dimensions_of_bonding": 3, "is_polar": false, "nearest_neighbours_Å": {"Nb–Ru": 2.7, "Sc–Ru": 2.75}, "neighbours": {"Sc": "8 Ru (4 at 2.75 and 4 at 2.78 Å), 2 Sc at 3.15 Å and 4 Nb at 3.17 Å", "Nb1": "8 Ru (4 at 2.70 and 4 at 2.75 Å) and 6 Nb (2 at 3.15 and 4 at 3.17 Å)", "Nb2": "8 Ru (4 at 2.74 and 4 at 2.75 Å), 4 Nb (2 at 3.15 and 2 at 3.17 Å) and 2 Sc at 3.17 Å", "Ru1": "4 Nb at 2.74 Å, 4 Sc at 2.75 Å and 6 Ru (2 at 3.15 and 4 at 3.20 Å)", "Ru2": "8 Nb (4 at 2.74 and 4 at 2.75 Å) and 6 Ru (4 at 3.14 and 2 at 3.15 Å)", "Ru3": "6 Nb (2 at 2.70 and 4 at 2.75 Å), 2 Sc at 2.78 Å and 6 Ru (2 at 3.14, 2 at 3.15 and 2 at 3.20 Å)"}, "lowest_mixture_of_other_formulas": [{"formula": "NbRu", "space_group": "Immm", "share_of_atoms": 0.5, "formation_energy_eV_per_atom": -0.309, "structure_is_by_analogy": true}, {"formula": "ScNbRu2", "space_group": "Fm-3m", "share_of_atoms": 0.5, "formation_energy_eV_per_atom": -0.595, "structure_is_from": "the Materials Project"}], "energy_above_that_mixture_meV_per_atom": 52}, "notes_on_the_results": {"notes": ["The magnetic order is undecided, since the lowest states are too close to rank with confidence. DFT often gives a metal weak moments that the real one lacks, so this one's may not be real."]}, "run_times": {"relaxation_and_ground_state": ["The learned potential PET-MAD, first guess at the structure, which DFT may not use (8 atoms): 10 s on 4 vCPUs (AMD EPYC).", "r²SCAN single point, 8 runs (8 atoms): from 9 s (252 k-points, light settings) to 22 s (256 k-points, spin-polarised, light settings) on 4 vCPUs (AMD EPYC), summing to 2.3 min.", "r²SCAN single point, 8 runs (spin-polarised): from 12 s (16 atoms, 128 k-points, light settings) to 47 s (16 atoms, 352 k-points) on 16 vCPUs (AMD EPYC), summing to 3.1 min.", "r²SCAN relaxation (8 atoms, 288 k-points, spin-polarised, 5 steps): 18 s on 16 vCPUs (AMD EPYC).", "r²SCAN single point, 2 runs (spin-polarised, light settings): 27 s (16 atoms, 144 k-points) and 2.8 min (32 atoms, 84 k-points) on 16 vCPUs (AMD EPYC).", "r²SCAN single point with band energies (8 atoms, 704 k-points, bands at 308 k-points, spin-polarised): 18 s on 16 vCPUs (AMD EPYC).", "Together these used 2.0 vCPU-hours."]}}